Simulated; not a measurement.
{"series": "Binding of C₂H₃O₂⁻, to give Al(III) with n × acetate, at a net charge of +3 − n", "what_changes": "the number of ligands, n", "about": "These values are gathered from the members' own records, and the series may have further members that aren't given here. A pair of members is compared in the methods that have both. The methods disagree on it if two put it in opposite orders, each by more than any stated margin, and it's otherwise too close to tell if one is within that margin. Signs are counted likewise. A percentage is null where the mean size is within the margin. Agreement between methods doesn't show that they're right.", "quantities": [{"quantity": "log₁₀ K of binding, with 12 outer waters", "methods_and_checks": ["Single points in def2-TZVPD and SMD water, with any CCSD(T) in a local approximation (DLPNO) and near its basis limit, on B3LYP-D4's structures and vibrations of the lowest forms that a learned potential proposed, at 25 °C. Any CCSD(T) has ωB97M-V's outer waters. All methods share their arrangements, which scatter by about 6 kJ/mol a solute, so small differences between members may be chance. Against 553 binding constants that were measured, or follow from measured constants, ωB97M-V's values with 12 outer waters were 2.5 powers of ten off on average (50% of their mean size), with a mean error of +1.8. The other methods' average misses were: PBE0-D3(BJ) 3.3, r²SCAN-D4 2.9, CCSD(T) 2.5 (on 131). Between like-charged cases that differ only in the ion or the ligand, the 2741 changes were off by 67% of their measured mean size, and 92% of the 1754 of a power of ten or more had the right sign. Within one oxidation state, the 2708 changes were off by 67% of their measured mean size, and 92% of the 1736 of a power of ten or more had the right sign. The check of ωB97M-V, whose marks were 2 powers of ten, 50% and 85%, was missed."], "members": [{"member": "n = 1", "note": "[Al(H₂O)₆]³⁺ + C₂H₃O₂⁻ ⇌ [Al(C₂H₃O₂)(H₂O)₅]²⁺ + H₂O.", "ωB97M-V": 3.9, "PBE0-D3(BJ)": 4.2, "r²SCAN-D4": 3.5, "CCSD(T)": 3.9}, {"member": "n = 2", "note": "[Al(C₂H₃O₂)(H₂O)₅]²⁺ + C₂H₃O₂⁻ ⇌ [Al(C₂H₃O₂)₂(H₂O)₄]⁺ + H₂O.", "ωB97M-V": 1.2, "PBE0-D3(BJ)": 2.1, "r²SCAN-D4": 0.9, "CCSD(T)": 1.6}, {"member": "n = 3", "note": "[Al(C₂H₃O₂)₂(H₂O)₄]⁺ + C₂H₃O₂⁻ ⇌ [Al(C₂H₃O₂)₃(H₂O)₃] + H₂O.", "ωB97M-V": 0.1, "PBE0-D3(BJ)": 1.1, "r²SCAN-D4": 0.0, "CCSD(T)": 0.0}], "agreement": {"margin": 0.5, "all methods": {"on_each_member's_sign": {"agree": 2, "disagree": 0, "too_close_to_tell": 1}, "on_each_pair's_order": {"agree": 3, "disagree": 0}}, "PBE0-D3(BJ) against ωB97M-V": {"on_each_member's_sign": {"agree": 2, "disagree": 0, "too_close_to_tell": 1}, "on_each_pair's_order": {"agree": 3, "disagree": 0}, "mean_difference": 0.733, "mean_absolute_difference_as_percent_of_the_mean_size": 42.3, "mean_absolute_difference_in_changes_between_members_as_percent_of_their_mean_size": 18.4}, "r²SCAN-D4 against ωB97M-V": {"on_each_member's_sign": {"agree": 2, "disagree": 0, "too_close_to_tell": 1}, "on_each_pair's_order": {"agree": 3, "disagree": 0}, "mean_difference": -0.267, "mean_absolute_difference_as_percent_of_the_mean_size": 15.4, "mean_absolute_difference_in_changes_between_members_as_percent_of_their_mean_size": 7.9}, "CCSD(T) against ωB97M-V": {"on_each_member's_sign": {"agree": 2, "disagree": 0, "too_close_to_tell": 1}, "on_each_pair's_order": {"agree": 3, "disagree": 0}, "mean_difference": 0.1, "mean_absolute_difference_as_percent_of_the_mean_size": 9.6, "mean_absolute_difference_in_changes_between_members_as_percent_of_their_mean_size": 13.2}}}, {"quantity": "log₁₀ K of binding, with no outer waters", "methods_and_checks": ["Single points in def2-TZVPD and SMD water, with any CCSD(T) in a local approximation (DLPNO) and near its basis limit, on B3LYP-D4's structures and vibrations of the lowest forms that a learned potential proposed, at 25 °C. Each species' form was chosen by ωB97M-V, allowing for outer waters, and so needn't be its lowest without them, or in another method. Against 553 binding constants that were measured, or follow from measured constants, ωB97M-V's values with no outer waters were 9.3 powers of ten off on average (185% of their mean size), with a mean error of +9.3. The other methods' average misses were: PBE0-D3(BJ) 10.0, r²SCAN-D4 10.1, LC-ωPBE-D3(BJ) 10.4, CCSD(T) 9.1 (on 188). Between like-charged cases that differ only in the ion or the ligand, the 2741 changes were off by 121% of their measured mean size, and 93% of the 1754 of a power of ten or more had the right sign. Within one oxidation state, the 2708 changes were off by 120% of their measured mean size, and 93% of the 1736 of a power of ten or more had the right sign. The check of ωB97M-V, whose marks were 2 powers of ten, 50% and 85%, was missed."], "members": [{"member": "n = 1", "note": "[Al(H₂O)₆]³⁺ + C₂H₃O₂⁻ ⇌ [Al(C₂H₃O₂)(H₂O)₅]²⁺ + H₂O.", "ωB97M-V": 13.7, "PBE0-D3(BJ)": 14.3, "r²SCAN-D4": 14.4, "LC-ωPBE-D3(BJ)": 13.8, "CCSD(T)": 13.7}, {"member": "n = 2", "note": "[Al(C₂H₃O₂)(H₂O)₅]²⁺ + C₂H₃O₂⁻ ⇌ [Al(C₂H₃O₂)₂(H₂O)₄]⁺ + H₂O.", "ωB97M-V": 10.6, "PBE0-D3(BJ)": 10.9, "r²SCAN-D4": 11.1, "LC-ωPBE-D3(BJ)": 10.6, "CCSD(T)": 11.0}, {"member": "n = 3", "note": "[Al(C₂H₃O₂)₂(H₂O)₄]⁺ + C₂H₃O₂⁻ ⇌ [Al(C₂H₃O₂)₃(H₂O)₃] + H₂O.", "ωB97M-V": 9.6, "PBE0-D3(BJ)": 9.9, "r²SCAN-D4": 10.4, "LC-ωPBE-D3(BJ)": 9.6, "CCSD(T)": 9.4}], "agreement": {"margin": 0.5, "all methods": {"on_each_member's_sign": {"agree": 3, "disagree": 0}, "on_each_pair's_order": {"agree": 3, "disagree": 0}}, "PBE0-D3(BJ) against ωB97M-V": {"on_each_member's_sign": {"agree": 3, "disagree": 0}, "on_each_pair's_order": {"agree": 3, "disagree": 0}, "mean_difference": 0.4, "mean_absolute_difference_as_percent_of_the_mean_size": 3.5, "mean_absolute_difference_in_changes_between_members_as_percent_of_their_mean_size": 7.3}, "r²SCAN-D4 against ωB97M-V": {"on_each_member's_sign": {"agree": 3, "disagree": 0}, "on_each_pair's_order": {"agree": 3, "disagree": 0}, "mean_difference": 0.667, "mean_absolute_difference_as_percent_of_the_mean_size": 5.9, "mean_absolute_difference_in_changes_between_members_as_percent_of_their_mean_size": 7.3}, "LC-ωPBE-D3(BJ) against ωB97M-V": {"on_each_member's_sign": {"agree": 3, "disagree": 0}, "on_each_pair's_order": {"agree": 3, "disagree": 0}, "mean_difference": 0.0333, "mean_absolute_difference_as_percent_of_the_mean_size": 0.3, "mean_absolute_difference_in_changes_between_members_as_percent_of_their_mean_size": 2.4}, "CCSD(T) against ωB97M-V": {"on_each_member's_sign": {"agree": 3, "disagree": 0}, "on_each_pair's_order": {"agree": 3, "disagree": 0}, "mean_difference": 0.0667, "mean_absolute_difference_as_percent_of_the_mean_size": 1.8, "mean_absolute_difference_in_changes_between_members_as_percent_of_their_mean_size": 14.6}}}, {"quantity": "the product's shortest bond from the centre to that ligand, in Å", "methods_and_checks": ["B3LYP-D4 in C-PCM water, with no outer waters. Each species' form was chosen by ωB97M-V, allowing for outer waters, and so needn't be its lowest without them, or in another method."], "members": [{"member": "n = 1", "note": "In [Al(C₂H₃O₂)(H₂O)₅]²⁺.", "B3LYP-D4": 1.843}, {"member": "n = 2", "note": "In [Al(C₂H₃O₂)₂(H₂O)₄]⁺.", "B3LYP-D4": 1.85}, {"member": "n = 3", "note": "In [Al(C₂H₃O₂)₃(H₂O)₃].", "B3LYP-D4": 1.881}]}]}